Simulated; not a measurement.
{"material": "amorphous SiO₂/largely crystalline HfO₂ with an oxide layer of 50% Ce and 50% Sr", "family": "dipole layers between amorphous silica and largely crystalline hafnia", "design": {"dopant": "Sr", "codopant": "Ce", "share": 50}, "added_cations_1e14_per_cm2": {"Ce": 3.63, "Sr": 3.63}, "method": "Learned potentials made this structure. NEP89 quenched the two films, and PET-MAD relaxed them, and then, with every mass set to 25 u, melted the middle of the stack at 5000 K, held it at 3200 K for 4.5 ps, cooled it to 1400 K in 9 ps and then to 100 K, and relaxed it. r²SCAN at 500 eV (PAW, Γ point, dipole correction) then relaxed it for up to 12 steps, towards 0.12 eV/Å. Atoms tagged 0 stayed where the potentials put them, and those tagged 2 moved as one body. The undoped stacks' and crystalline oxides' values were calculated beforehand in the DFT code, with the same PAW files. A threshold shift is the vacuum step of a blank, which is the same stack with a layer of HfO₂, less this stack's.", "check_against_measurements": "This method missed its check: for six elements, differences between mean shifts were 0.32 V off, where 0.25 was allowed and predicting no change gives 0.44. That supports a large change's direction, and not its size. The other quantities are unchecked. No measured shift was compared for Ce. Measured with Sr alone, in other stacks: the most negative of five caps of unknown dose (Kirsch et al., Applied Physics Letters, 2008), whose shifts were 0.25 to 0.6 V in size (Sivasubramani et al., VLSI Symposium 2007).", "limits": "There is no silicon channel, gate metal or fixed charge, and the layer was put at the interface by hand. The potentials have no explicit long-range electrostatics. PET-MAD's energies favour large dipoles more than r²SCAN's do, so it probably exaggerates differences between layers. The slab's free faces can set its gap. The melt's height is fixed by an assumed volume for each oxide, which the added thickness mostly repeats.", "note": "This is one small glass. Its step scatters from glass to glass by 0.6 to 1.2 V, depending on the layer, so only the mean of many is a prediction. A state's shares are as the DFT code divides it among the atoms, and another division would give other shares.", "zero_of_the_shifts": "The blank only adds HfO₂ to HfO₂, which should shift nothing, yet its vacuum step lies 0.26 ± 0.05 V from that of the stack with no layer, for an unknown cause. So the zero of these shifts is unsure by about that much, and those from the blank were mostly more negative than the measured ones.", "threshold_shift_of_all_cells_V": {"mean": -0.709, "standard_error": 0.071, "cells": 123, "mean_from_the_stack_with_no_layer": -0.44}, "r2SCAN": {"vacuum_step_hafnia_less_silica_eV": 1.006, "slab_gap_eV": 0.797, "highest_filled_state_shares": {"Si": 0.0, "O": 0.95, "Hf": 0.05, "Ce": 0.0, "Sr": 0.0}, "lowest_empty_state_shares": {"Si": 0.0, "O": 0.05, "Hf": 0.0, "Ce": 0.95, "Sr": 0.0}, "threshold_shift_V": -2.532, "largest_force_left_eV_per_angstrom": 0.103, "dopants": {"Ce": {"effective_coordination_number": 5.34, "oxygen_bond_angstrom": 2.266, "share_of_its_oxygens_on_Si": 0.26, "share_of_its_oxygens_on_Hf": 0.83}, "Sr": {"effective_coordination_number": 5.55, "oxygen_bond_angstrom": 2.531, "share_of_its_oxygens_on_Si": 0.5, "share_of_its_oxygens_on_Hf": 0.55}}, "Si_O_Si_bridges": 43, "oxygens_on_one_Si": 9, "O_O_bonds": 0}, "structure_from_the_learned_potentials": {"cell_angstrom": [10.5, 10.5, 30.0], "elements": "Si Si O O Si O Si O Si Si O O O O O O Si O O Si O O Si O O O O O Si O O O O Si O O Si Si O O Si O Si Si O O Si Si O O O O O O Si O O O O O O O Si O O Si O Si Si O O Si O O O Hf Hf O Hf Hf O Hf Hf O O O O O O Hf O O O O O O O O O Hf Hf O O O Hf Hf O O O Hf O O O O Hf O Hf O O Hf Hf O Hf Hf Hf Hf O O O O O Hf O Hf O O O O O Hf O O O Hf O O Ce O O O O Sr Ce O O Ce O O O Sr Sr Sr O Ce", "tags": "10101111000111100010000110110000000110011110001110101001110001100001000111221222111212212211122122212112111212222121112212112121112222112121112211111111111111111111", "positions_angstrom": [[10.298, 5.162, 10.893], [3.743, 7.962, 6.457], [0.23, 9.766, 16.031], [6.683, 7.696, 8.352], [0.603, 8.379, 15.306], [1.348, 7.913, 9.753], [7.29, 10.238, 11.906], [2.707, 5.629, 9.545], [7.82, 4.75, 7.51], [2.595, 2.684, 7.787], [5.491, 1.182, 6.624], [3.39, 0.576, 16.228], [2.866, 4.08, 12.761], [8.228, 1.051, 11.645], [6.546, 9.858, 10.488], [7.615, 5.301, 9.029], [2.109, 6.927, 8.767], [10.08, 1.79, 8.623], [6.063, 6.738, 10.787], [6.416, 6.373, 9.237], [4.412, 10.348, 8.586], [3.906, 3.559, 8.106], [4.159, 0.345, 7.049], [8.203, 9.142, 12.686], [3.859, 7.238, 12.505], [9.396, 4.462, 7.347], [0.06, 4.124, 18.347], [4.431, 0.801, 10.921], [6.806, 7.455, 6.74], [1.114, 6.364, 7.635], [6.284, 1.548, 9.12], [2.072, 2.208, 9.223], [2.573, 7.153, 5.605], [4.028, 4.717, 9.227], [5.128, 5.672, 8.574], [0.206, 4.068, 9.829], [10.232, 7.974, 9.807], [6.64, 1.864, 7.554], [7.368, 5.939, 6.485], [3.577, 0.229, 13.408], [9.614, 1.524, 12.376], [0.214, 8.296, 13.635], [9.838, 9.218, 12.636], [9.496, 8.738, 6.812], [3.752, 9.564, 6.157], [1.523, 3.654, 7.113], [4.687, 0.906, 12.505], [0.536, 2.449, 9.741], [4.452, 3.954, 10.568], [0.493, 5.216, 5.417], [6.175, 7.328, 13.498], [6.892, 3.44, 7.277], [9.315, 2.54, 13.577], [9.544, 8.254, 8.374], [1.056, 6.641, 6.043], [9.733, 6.478, 10.216], [10.027, 8.981, 11.029], [0.177, 1.974, 11.227], [3.296, 7.754, 8.022], [2.926, 1.389, 6.896], [8.011, 1.134, 7.157], [10.306, 0.21, 13.026], [4.315, 3.897, 12.181], [10.473, 7.84, 5.86], [5.292, 7.533, 6.125], [9.605, 1.288, 7.129], [10.063, 10.273, 6.747], [5.43, 0.331, 9.752], [0.107, 3.94, 6.409], [7.954, 8.522, 6.27], [10.096, 2.412, 6.021], [5.362, 6.651, 12.293], [2.975, 7.327, 19.883], [8.36, 0.007, 19.98], [1.904, 4.048, 22.766], [8.624, 0.547, 24.148], [9.568, 2.458, 15.598], [4.622, 7.552, 22.572], [3.377, 0.549, 24.157], [6.038, 2.298, 23.047], [4.498, 6.88, 16.412], [4.933, 7.407, 20.253], [1.899, 4.325, 17.589], [9.875, 4.051, 22.562], [0.021, 0.743, 18.537], [9.874, 0.55, 22.565], [4.673, 2.302, 24.524], [5.911, 5.664, 20.995], [4.623, 0.553, 22.57], [0.791, 5.799, 23.047], [0.655, 5.84, 20.872], [1.504, 6.35, 18.028], [0.807, 2.392, 20.897], [9.872, 7.55, 22.562], [1.903, 7.551, 22.767], [6.737, 9.96, 18.145], [9.921, 2.302, 24.522], [7.481, 9.3, 24.571], [7.481, 5.795, 24.576], [1.788, 0.606, 17.296], [6.038, 9.299, 23.049], [0.622, 9.444, 20.87], [2.238, 8.104, 15.43], [2.231, 2.299, 24.583], [0.938, 7.642, 19.957], [10.103, 0.774, 20.485], [4.761, 1.094, 19.01], [2.232, 9.3, 24.582], [1.85, 9.232, 18.175], [3.376, 7.549, 24.159], [7.153, 0.549, 22.756], [4.623, 4.056, 22.572], [1.903, 0.549, 22.769], [2.438, 2.368, 18.324], [0.79, 2.299, 23.051], [8.709, 2.694, 20.432], [5.391, 4.986, 17.279], [6.061, 2.255, 20.908], [9.922, 9.295, 24.522], [8.627, 7.545, 24.148], [10.185, 4.088, 20.312], [7.48, 2.296, 24.57], [6.382, 0.29, 19.998], [6.161, 7.997, 17.224], [0.79, 9.298, 23.05], [2.956, 7.713, 17.619], [7.153, 4.049, 22.757], [5.662, 9.301, 15.655], [6.095, 3.653, 18.682], [6.0, 6.591, 18.732], [7.15, 7.547, 22.764], [3.376, 4.049, 24.158], [9.922, 5.796, 24.519], [8.626, 4.046, 24.146], [8.575, 5.217, 19.662], [5.39, 3.661, 15.841], [4.673, 5.8, 24.534], [7.03, 5.997, 16.563], [2.23, 5.8, 24.578], [7.107, 4.077, 20.335], [9.837, 7.807, 18.766], [10.403, 6.994, 15.763], [4.675, 9.302, 24.528], [6.036, 5.797, 23.055], [2.226, 4.562, 15.734], [5.846, 9.137, 20.892], [4.348, 8.697, 14.314], [10.362, 5.094, 12.417], [8.313, 1.212, 16.406], [8.163, 8.194, 16.803], [3.69, 4.68, 18.49], [7.218, 5.004, 14.428], [9.242, 6.113, 17.432], [5.41, 5.024, 12.66], [0.922, 2.054, 16.058], [4.017, 2.798, 19.777], [4.917, 2.493, 12.814], [9.066, 4.292, 15.945], [4.595, 8.576, 18.457], [1.731, 5.902, 13.836], [3.009, 2.51, 14.74], [5.748, 1.203, 16.641], [6.067, 0.109, 12.918], [8.965, 9.882, 17.695]]}, "structure_after_r2SCAN": {"cell_angstrom": [10.5, 10.5, 30.0], "elements": "Si Si O O Si O Si O Si Si O O O O O O Si O O Si O O Si O O O O O Si O O O O Si O O Si Si O O Si O Si Si O O Si Si O O O O O O Si O O O O O O O Si O O Si O Si Si O O Si O O O Hf Hf O Hf Hf O Hf Hf O O O O O O Hf O O O O O O O O O Hf Hf O O O Hf Hf O O O Hf O O O O Hf O Hf O O Hf Hf O Hf Hf Hf Hf O O O O O Hf O Hf O O O O O Hf O O O Hf O O Ce O O O O Sr Ce O O Ce O O O Sr Sr Sr O Ce", "tags": "10101111000111100010000110110000000110011110001110101001110001100001000111221222111212212211122122212112111212222121112212112121112222112121112211111111111111111111", "positions_angstrom": [[10.24, 5.139, 10.883], [3.743, 7.962, 6.457], [0.168, 9.709, 15.941], [6.683, 7.696, 8.352], [0.536, 8.313, 15.237], [1.353, 7.927, 9.739], [7.276, 10.249, 11.887], [2.704, 5.625, 9.531], [7.82, 4.75, 7.51], [2.595, 2.684, 7.787], [5.491, 1.182, 6.624], [3.328, 0.446, 16.118], [2.797, 4.064, 12.706], [8.233, 1.038, 11.583], [6.519, 9.845, 10.48], [7.615, 5.301, 9.029], [2.109, 6.927, 8.767], [10.08, 1.79, 8.623], [6.064, 6.732, 10.783], [6.416, 6.373, 9.237], [4.412, 10.348, 8.586], [3.906, 3.559, 8.106], [4.159, 0.345, 7.049], [8.178, 9.14, 12.653], [3.792, 7.272, 12.438], [9.396, 4.462, 7.347], [-0.005, 4.036, 18.257], [4.428, 0.834, 10.905], [6.806, 7.455, 6.74], [1.114, 6.364, 7.635], [6.284, 1.548, 9.12], [2.072, 2.208, 9.223], [2.573, 7.153, 5.605], [4.028, 4.717, 9.227], [5.128, 5.672, 8.574], [0.188, 4.062, 9.814], [10.24, 7.985, 9.802], [6.64, 1.864, 7.554], [7.368, 5.939, 6.485], [3.568, 0.237, 13.362], [9.596, 1.511, 12.357], [0.175, 8.249, 13.554], [9.812, 9.213, 12.602], [9.496, 8.738, 6.812], [3.752, 9.564, 6.157], [1.523, 3.654, 7.113], [4.686, 0.934, 12.492], [0.538, 2.445, 9.747], [4.449, 3.951, 10.559], [0.493, 5.216, 5.417], [6.104, 7.377, 13.47], [6.892, 3.44, 7.277], [9.26, 2.523, 13.545], [9.544, 8.254, 8.374], [1.056, 6.641, 6.043], [9.762, 6.483, 10.205], [10.001, 9.016, 10.986], [0.182, 1.962, 11.224], [3.296, 7.754, 8.022], [2.926, 1.389, 6.896], [8.011, 1.134, 7.157], [10.286, 0.197, 13.004], [4.268, 3.917, 12.173], [10.473, 7.84, 5.86], [5.292, 7.533, 6.125], [9.605, 1.288, 7.129], [10.063, 10.273, 6.747], [5.423, 0.336, 9.756], [0.107, 3.94, 6.409], [7.954, 8.522, 6.27], [10.096, 2.412, 6.021], [5.298, 6.689, 12.276], [2.92, 7.258, 19.781], [8.312, -0.047, 19.868], [1.837, 3.987, 22.659], [8.556, 0.486, 24.041], [9.508, 2.43, 15.57], [4.555, 7.492, 22.466], [3.31, 0.488, 24.051], [5.97, 2.238, 22.941], [4.425, 6.88, 16.314], [4.88, 7.354, 20.186], [1.83, 4.308, 17.539], [9.807, 3.99, 22.455], [-0.022, 0.685, 18.435], [9.806, 0.489, 22.459], [4.606, 2.242, 24.417], [5.84, 5.6, 20.88], [4.555, 0.492, 22.463], [0.723, 5.738, 22.941], [0.605, 5.745, 20.763], [1.42, 6.302, 17.96], [0.762, 2.329, 20.777], [9.804, 7.49, 22.456], [1.836, 7.49, 22.661], [6.686, 9.902, 18.052], [9.854, 2.241, 24.415], [7.414, 9.239, 24.465], [7.413, 5.734, 24.47], [1.718, 0.542, 17.198], [5.97, 9.238, 22.943], [0.572, 9.388, 20.761], [2.167, 8.036, 15.341], [2.163, 2.239, 24.476], [0.871, 7.562, 19.908], [10.059, 0.699, 20.392], [4.723, 1.054, 18.904], [2.164, 9.239, 24.476], [1.78, 9.174, 18.07], [3.308, 7.489, 24.053], [7.085, 0.488, 22.649], [4.556, 3.996, 22.465], [1.835, 0.489, 22.663], [2.401, 2.32, 18.201], [0.723, 2.238, 22.944], [8.636, 2.627, 20.344], [5.33, 4.947, 17.199], [5.984, 2.197, 20.797], [9.855, 9.235, 24.415], [8.559, 7.485, 24.042], [10.119, 4.002, 20.231], [7.412, 2.236, 24.464], [6.343, 0.23, 19.915], [6.104, 7.963, 17.142], [0.722, 9.238, 22.944], [2.905, 7.668, 17.593], [7.086, 3.988, 22.651], [5.627, 9.28, 15.569], [6.021, 3.609, 18.598], [5.934, 6.546, 18.626], [7.082, 7.486, 22.657], [3.308, 3.988, 24.052], [9.854, 5.736, 24.412], [8.558, 3.986, 24.04], [8.512, 5.152, 19.564], [5.323, 3.618, 15.758], [4.605, 5.739, 24.427], [6.95, 5.935, 16.463], [2.162, 5.739, 24.472], [7.051, 4.02, 20.258], [9.774, 7.742, 18.712], [10.334, 6.934, 15.673], [4.607, 9.241, 24.422], [5.968, 5.736, 22.948], [2.148, 4.495, 15.68], [5.816, 9.077, 20.786], [4.216, 8.693, 14.324], [10.216, 5.031, 12.407], [8.25, 1.178, 16.343], [8.113, 8.095, 16.763], [3.631, 4.632, 18.426], [7.2, 4.975, 14.359], [9.162, 6.058, 17.398], [5.33, 5.065, 12.654], [0.862, 1.952, 15.931], [3.957, 2.744, 19.7], [4.891, 2.523, 12.798], [9.022, 4.274, 15.876], [4.54, 8.545, 18.391], [1.613, 5.842, 13.836], [2.96, 2.462, 14.704], [5.708, 1.148, 16.56], [6.082, 0.176, 12.899], [8.914, 9.818, 17.616]]}, "run_times": ["melt and quench of 2 cells with the learned potential PET-MAD, 64 runs (164 atoms): 2,319 to 6,924 s each on 4 vCPUs (AMD EPYC, Intel Xeon).", "r²SCAN relaxation, 128 runs (164 atoms): 512 to 8,379 s each on 16 vCPUs (AMD EPYC, Intel Xeon).", "HSE06 single point, 4 runs (164 atoms): 915 to 1,430 s each on 16 vCPUs (Intel Xeon)."]}